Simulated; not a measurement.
{"formula": "Y3In2Ga3O12", "space_group": "Ia-3d", "property": "refractive index and optical absorption", "method": {"name": "r²SCAN by independent particles, moved to HSE06's gap, without excitons, local fields, phonons or spin–orbit coupling", "program": "dft", "known_error": "In our tests on 54 crystals with direct gaps over 1.2 eV, it missed the refractive index measured below the gap by 3% on average, while Abbe numbers were about a quarter too high, and absorption near the edge was often only half the measured."}, "notes": ["The remaining notes are on the crystal's structure and ground state.", "The gap in r²SCAN is typically 20 to 30% too narrow, by our tests."], "structure": {"cell": {"a": 12.585}, "sites": [["Y", "24c", 0.125, 0, 0.25], ["In", "16a", 0, 0, 0], ["Ga", "24d", 0.375, 0, 0.25], ["O", "96h", 0.0281, 0.0605, 0.6573]], "relaxed_in": "r²SCAN", "starting_structure": "a calculated one from the Materials Project"}, "values": {"refractive_index_at_long_wavelengths": 1.9, "electronic_permittivity": 3.61, "refractive_index_at_589_nm": 1.93, "abbe_number": 42, "onset_of_direct_absorption_at_1_per_μm_eV": 4.94, "onset_above_band_gap_eV": 0.38, "onset_of_direct_absorption_at_10_per_μm_eV": 5.59, "direct_absorption_at_589_nm_per_μm": 0, "efficiency_of_an_ideal_solar_cell_0.5_μm_thick_by_direct_absorption_percent": 0.0}, "ground_state": {"method": "r²SCAN", "program": "dft", "energy_above_hull_meV_per_atom": 0, "magnetic_order": "none"}, "notes_on_the_results": {"notes": ["Every transition is moved up by 1.03 eV, which makes the least direct gap 4.56 eV, as in HSE06. That is also its band gap.", "The transition across r²SCAN's least direct gap, at Γ, is forbidden or nearly so: its Kane energy 2|p|²/m is under 0.01 eV. The first transition at that point whose mean Kane energy is 1 eV or more lies 0.38 eV higher.", "Direct absorption that is under 1 per μm, but can still matter in a thick piece, begins at the least direct gap of 4.56 eV.", "Up to 12 eV, the mean ε₂, smoothed by 0.1 eV, has peaks of 5.2 at 8.5 eV and 4.9 at 10.3 eV.", "The onsets share the error of HSE06's gap. In our tests on crystals other than halides to which it gave 4 to 6 eV, HSE06 missed 14 measured band gaps by 0.4 eV on average, nearly always too narrow, and 28 edges of absorption by as much, either way."]}, "run_times": {"this_property": ["HSE06 single point (80 atoms, 2×2×2 k-mesh): 46 s on 32 vCPUs (Intel Xeon).", "r²SCAN single point with independent-particle optics (80 atoms, 3×3×3 k-mesh, 621 bands, k·p interpolation between the k-points): 2.3 min on 16 vCPUs (Intel Xeon).", "r²SCAN single point with independent-particle optics (80 atoms, 3×3×3 k-mesh, 1 k-point for the optics, 190 empty bands): 92 s on 16 vCPUs (Intel Xeon).", "Together these used 85 vCPU-minutes."]}}